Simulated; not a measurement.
{"formula": "Ag2GaSbSe4", "space_group": "I-4", "property": "effective masses", "method": {"name": "r²SCAN+rVV10 without spin–orbit coupling or phonons, as the bare bands' conductivity masses, averaged over each edge's carriers at 300 K", "program": "The DFT code and BoltzTraP2 26.3.1", "known_error": "In our tests against HSE06 with spin–orbit coupling, r²SCAN's mean masses were 8% off for the electrons of 12 semiconductors and 13% off for the holes of nine, which were mostly too light."}, "notes": ["A carrier's mass is the harmonic mean over directions.", "The distance to the next band is the least at one k-point, among the states within 0.1 eV of the edge.", "Spin–orbit coupling on its heavy atoms can change the masses markedly.", "Coordinates of k are in the reciprocal axes of the conventional cell.", "The remaining notes are on the crystal's structure and ground state.", "r²SCAN+rVV10 puts Cu's and Ag's filled d levels too high, so such a compound's gap is typically 0.6 to 1.1 eV too narrow, and can close."], "values": {"electron_mass_mₑ": 0.55, "electron_masses_by_direction_mₑ": {"in the ab plane": 0.66, "along c": 0.42}, "electron_density_of_states_mass_mₑ": 0.88, "effective_density_of_conduction_states_at_300_K_per_cm3": 2.1e+19, "conduction_bottom_at": "zone-boundary point k = (0.5, 0.5, 0)", "distance_to_the_next_conduction_band_eV": 0.71, "hole_mass_mₑ": 0.76, "hole_masses_by_direction_mₑ": {"in the ab plane": 0.7, "along c": 0.92}, "hole_density_of_states_mass_mₑ": 1.8, "effective_density_of_valence_states_at_300_K_per_cm3": 6.2e+19, "valence_top_at": "near k = (0.05, 0.34, 0)", "distance_to_the_next_valence_band_eV": 0.74}, "structure": {"cell": {"a": 6.054, "c": 11.974}, "sites": [["Ag", "2a", 0, 0, 0], ["Ag", "2c", 0, 0.5, 0.25], ["Ga", "2b", 0, 0, 0.5], ["Sb", "2d", 0, 0.5, 0.75], ["Se", "8g", 0.2224, 0.2441, 0.3869]], "relaxed_in": "r²SCAN+rVV10", "starting_structure": "a calculated one from the Alexandria database"}, "ground_state": {"method": "r²SCAN+rVV10", "program": "dft", "energy_above_hull_meV_per_atom": 125, "magnetic_order": "none"}, "run_times": {"this_property": ["r²SCAN+rVV10 single point with band energies, 3 runs (8 atoms, 4×4×4 k-mesh): from 10 s (bands at 1 k-point) to 20 s (bands at 58 k-points) on 4 vCPUs (AMD EPYC), summing to 48 s.", "r²SCAN+rVV10 single point with band energies, 4 runs (8 atoms, 4×4×4 k-mesh): from 15 s (bands at 270 k-points) to 20 s (bands at 320 k-points) on 16 vCPUs (AMD EPYC), summing to 69 s.", "BoltzTraP2, band interpolation and Boltzmann transport (8 atoms, 4 bands, 593 irreducible k-points): 20 s on 4 vCPUs (AMD EPYC).", "Together these used 23 vCPU-minutes."]}}